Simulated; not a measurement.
{"title": "The residual resistivity of NiSi (MnP type) with C between the sites (begun at the place that a learned potential chose), 6.2 for each 100 of all its sites", "composition, at.%": {"Ni": 47.1, "Si": 47.1, "C": 5.9}, "the perfect crystal": "NiSi (MnP type), Pnma (62)", "series": ["The residual resistivity of NiSi (MnP type) with C between the sites (begun at the place that a learned potential chose)", "The residual resistivity of NiSi (MnP type) with defects, about 6 for each 100 of all the crystal's sites", "The residual resistivity of conductors with C between the sites, about 6 for each 100 of all the crystal's sites"], "method": "The Kubo–Greenwood formula, summed by our own script on the levels and velocities of plane-wave PAW DFT in VASP 6.6.1, in r²SCAN, PBEsol and LDA, all on structures that PBEsol relaxed at 520 eV on 2×2×2 k-points. Each method has one self-consistent run on each cell, on 8 other inequivalent k-points, at 400 eV, with a Gaussian smearing of 0.1 eV and the PBE PAW datasets C, Si and Ni. These cells have no spin, since PBEsol, begun with parallel moments, had kept none over 0.15 μB by the end of its relaxation, though its iterations can lose weak ones. A periodic cell conducts perfectly by itself, so each one's conductivity, as a mean over directions, was summed with an added scattering rate η of 0.1 to 0.5 eV (a Lorentzian's half width), and fitted to 1/(ρ + aη) + cη. The result is the cells' mean ρ, and the extrapolation is our own. The atoms are at rest, so it leaves out phonons, as well as grain boundaries, surfaces, spin–orbit coupling and localisation beyond the cell.", "structures found by": "Three supercells of different shapes each had 96 Ni and 96 Si sites. In each, 12 C atoms were put at random, but at least 2.45 Å apart, on images of one place. That place is the lowest that the learned potential PET-MAD found for a lone one, by relaxing it from 8 holes and points between neighbours. Each guest's neighbours began displaced as the lone one's are, some by over 0.6 Å. Each cell was shaken and relaxed on PET-MAD, and PBEsol then relaxed its atoms and its cell. The disorder is frozen in, and wasn't annealed. We didn't calculate whether the crystal would hold so much, or would hold it in this form, so a real film may instead have other defects, clusters or a second phase.", "our tests": "We compared about 680 of our results with about 3 defects for each 100 sites, in PBEsol, with the dilute limit by another method and program, which they needn't match exactly. In hosts with ample carriers, about 530 defects with no spin gave a median of 0.99 times that limit, with four fifths between 0.78 and 1.22 times, and all between 0.3 and 2.5. Another 70 weak scatterers, whose limit is under 5 µΩ·cm, gave 0.8 to 2.3 times, and 34 that were run with spin 0.2 to 1.9. In semimetals and other hosts with few carriers, 46 gave 0.1 to 3.3 times. That leaves out the cases that we call unresolved and ten whose guests lay in another place, and no larger amount was compared. The functionals share these errors, so their spread is no bound on them.", "lab check": "This method narrowly passed its lab check on crystals. r²SCAN (or PBEsol, for three with moments) was off by a factor of 1.32 on average, where our limit for passing is 1.35, against the measured residual resistivities of 21 crystals with 2 to 26% of vacancies or solutes. It gave 0.6 to 1.3 times the measured value, but 3.5 times for one nitride whose perfect crystal is unstable. It put in the right order all ten pairs that differ only in amount, and whose measured values differ by over 20%. None had interstitials or exchanged atoms, and none was of NiAl, TiN, Ru, Mo, Rh or Ir.", "doubts": ["Some of these results are doubtful; see the notes after them."], "results": {"r²SCAN": {"the residual resistivity, in µΩ·cm": 141, "the same from each cell alone, µΩ·cm": [139, 145, 139], "the same from η of 0.2 to 0.6 eV, µΩ·cm": 144, "the same for the perfect crystal, which should give zero, µΩ·cm": 0.9, "states at the Fermi level, per eV and atom": 0.3, "the perfect crystal's states there": 0.26}, "PBEsol": {"the residual resistivity, in µΩ·cm": 136, "the same from each cell alone, µΩ·cm": [132, 141, 135], "the same from η of 0.2 to 0.6 eV, µΩ·cm": 139, "the same for the perfect crystal, which should give zero, µΩ·cm": 0.9, "states at the Fermi level, per eV and atom": 0.33, "the perfect crystal's states there": 0.27}, "LDA": {"the residual resistivity, in µΩ·cm": 135, "the same from each cell alone, µΩ·cm": [131, 139, 133], "the same from η of 0.2 to 0.6 eV, µΩ·cm": 138, "the same for the perfect crystal, which should give zero, µΩ·cm": 0.9, "states at the Fermi level, per eV and atom": 0.33, "the perfect crystal's states there": 0.27}}, "the methods' range, as % of their mean": 4, "the resistivity over the number of defects for each 100 of all the sites, µΩ·cm": {"r²SCAN": 23, "PBEsol": 22, "LDA": 22}, "each element's rough share of the states at the Fermi level within the atoms' spheres, in r²SCAN, %": {"Ni": 80, "Si": 17, "C": 3}, "cells with as many guests that began elsewhere (each has its own random arrangements)": {"begun at the place that a DFT search chose": {"r²SCAN": {"their mean energy over these cells', eV for each guest": -0.04, "the residual resistivity, in µΩ·cm": 148}, "PBEsol": {"their mean energy over these cells', eV for each guest": -0.06, "the residual resistivity, in µΩ·cm": 142}, "LDA": {"their mean energy over these cells', eV for each guest": -0.07, "the residual resistivity, in µΩ·cm": 140}}}, "the relaxed cells, in PBEsol": {"density, g/cm³": 5.93, "the perfect crystal's density, g/cm³": 6.09, "swelling over the perfect crystal with as many sites, % by volume (unsure by 0.5 points or more)": 4.4, "a guest's mean number of host atoms within 1.25 times its distance from the second nearest": {"Si": 3.4, "Ni": 2.1}, "the largest principal strain of any cell against the perfect crystal, at equal volumes, % (unsure by up to 2 points)": 3.2, "rms move of the atoms from their sites, Å": 0.36, "shortest and typical distance from an atom of the first element to the nearest of the second, Å": {"C–C": [2.62, 3.05], "C–Ni": [1.85, 1.99], "C–Si": [1.83, 1.88], "Ni–Ni": [2.36, 2.56], "Ni–Si": [2.14, 2.26], "Si–Si": [2.44, 2.63]}}, "the first cell": {"vectors, Å": [[-0.006, 6.889, -11.245], [-10.15, -6.915, -5.643], [-10.164, 6.935, 5.645]], "atoms, Å": [["C", -9.4, 6.37, -5.26], ["C", -9.67, -4.48, -4.36], ["C", -9.53, 9.32, -5.14], ["C", -15.81, 0.73, -1.0], ["C", -9.59, -0.91, -9.9], ["C", -4.57, -0.78, -4.24], ["C", -10.74, 4.37, -1.14], ["C", -5.53, 4.2, -6.49], ["C", -8.2, 7.9, -7.51], ["C", -13.1, 0.94, -2.34], ["C", -12.23, 2.63, 1.66], ["C", -7.06, 2.63, -4.25], ["Si", -14.3, 0.98, -5.01], ["Si", -13.57, 2.78, -2.4], ["Si", -11.22, 2.59, -0.48], ["Si", -11.67, 0.89, -3.53], ["Si", -14.47, 0.68, 0.48], ["Si", -13.58, 9.48, -8.03], ["Si", -11.08, 9.44, -6.22], ["Si", -11.86, 7.71, -9.14], ["Si", -14.34, 4.31, -10.78], ["Si", -13.58, 6.05, -7.97], ["Si", -10.97, 6.18, -6.26], ["Si", -11.68, 4.31, -8.85], ["Si", -14.24, 4.52, -5.22], ["Si", -13.68, 6.13, -2.34], ["Si", -11.12, 6.13, -0.41], ["Si", -11.58, 4.46, -3.19], ["Si", -14.45, 4.51, 0.58], ["Si", -3.67, -0.88, -2.34], ["Si", -11.16, 12.88, -6.04], ["Si", -11.83, 4.39, 2.37], ["Si", -14.24, 7.75, -5.19], ["Si", -3.49, 2.37, -7.92], ["Si", -11.15, 9.54, -0.39], ["Si", -11.86, 7.9, -3.18], ["Si", -9.26, -2.72, -5.12], ["Si", -8.53, -0.93, -2.32], ["Si", -5.93, 5.99, -11.72], ["Si", -6.81, -2.88, -3.3], ["Si", -9.24, 0.79, -10.74], ["Si", -8.43, 2.55, -8.05], ["Si", -6.23, 2.49, -6.03], ["Si", -6.7, 0.77, -8.94], ["Si", -9.26, 0.64, -5.09], ["Si", -8.57, 2.49, -2.16], ["Si", -6.0, 2.63, -0.46], ["Si", -6.82, 1.03, -3.31], ["Si", -9.23, 0.88, 0.51], ["Si", -8.58, 9.66, -8.1], ["Si", -6.01, 9.72, -6.09], ["Si", -6.76, 7.83, -8.88], ["Si", -9.18, 4.29, -10.76], ["Si", -8.49, 6.08, -8.05], ["Si", -6.08, 6.0, -6.25], ["Si", -6.59, 4.27, -9.1], ["Si", -9.16, 4.52, -4.97], ["Si", -8.49, 6.38, -1.93], ["Si", -5.95, 6.04, -0.54], ["Si", -6.79, 4.25, -3.26], ["Si", -9.33, 4.35, 0.32], ["Si", -8.56, 6.06, 3.21], ["Si", -16.23, 5.91, -11.65], ["Si", -6.72, 4.34, 2.24], ["Si", -8.42, 7.89, -5.67], ["Si", -8.56, 9.57, -2.1], ["Si", -16.06, 2.76, -6.06], ["Si", -6.72, 7.9, -2.96], ["Si", -9.27, 7.85, 0.59], ["Si", -18.69, 2.54, -2.27], ["Si", -16.11, 2.5, -0.46], ["Si", -17.04, 0.84, -3.47], ["Si", -9.27, 11.24, -5.22], ["Si", -18.73, 6.01, -7.87], ["Si", -16.14, 6.11, -6.16], ["Si", -16.89, 4.36, -8.75], ["Si", -4.26, 0.86, -5.12], ["Si", -3.46, 2.53, -2.24], ["Si", -11.09, -4.45, -5.99], ["Si", -1.63, 0.85, -3.24], ["Si", -4.18, 0.92, 0.51], ["Si", -13.59, 2.62, -13.55], ["Si", -11.01, 2.61, -11.72], ["Si", -11.81, 0.51, -14.54], ["Si", -4.26, 4.22, -10.71], ["Si", -3.5, 6.23, -7.84], ["Si", -11.1, -0.93, -11.48], ["Si", -1.76, 4.3, -8.75], ["Si", -4.24, 4.32, -5.05], ["Si", -13.6, -0.85, -7.87], ["Si", -11.02, -0.9, -6.13], ["Si", -11.86, -2.88, -8.9], ["Si", -14.31, -2.67, -5.2], ["Si", -13.65, -0.89, -2.46], ["Si", -10.94, 5.91, -11.66], ["Si", -11.87, -2.41, -3.32], ["Si", -14.14, 0.91, -10.61], ["Si", -13.56, 2.69, -7.85], ["Si", -11.06, 2.67, -6.05], ["Si", -11.83, 1.13, -8.87], ["Si", -9.3, -6.22, -5.12], ["Si", -8.75, 2.47, -13.66], ["Si", -5.99, 2.43, -11.72], ["Si", -16.88, 7.68, -8.91], ["Si", -9.27, -2.64, -10.7], ["Si", -8.75, -0.99, -8.05], ["Si", -6.06, -0.93, -6.11], ["Si", -16.85, 4.39, -3.22], ["Ni", -15.03, 0.94, -2.74], ["Ni", -12.68, 2.91, -4.55], ["Ni", -10.23, 2.53, -3.88], ["Ni", -12.45, 0.58, -0.63], ["Ni", -15.14, 7.77, -7.44], ["Ni", -13.45, 2.64, 0.14], ["Ni", -10.23, 2.71, 1.63], ["Ni", -12.59, 7.77, -6.75], ["Ni", -15.13, 4.4, -7.37], ["Ni", -12.74, 5.88, -10.11], ["Ni", -10.16, 5.98, -9.53], ["Ni", -12.5, 4.46, -6.66], ["Ni", -15.19, 4.27, -1.63], ["Ni", -12.64, 6.12, -4.53], ["Ni", -10.22, 6.51, -3.58], ["Ni", -12.73, 4.55, -1.11], ["Ni", -5.02, 4.08, -12.91], ["Ni", -12.72, 6.1, 1.18], ["Ni", -10.25, 6.04, 1.73], ["Ni", -12.69, 11.2, -6.67], ["Ni", -5.12, 0.83, -7.28], ["Ni", -12.75, 9.55, -4.52], ["Ni", -10.33, 9.61, -3.47], ["Ni", -12.73, 7.73, -0.97], ["Ni", -10.06, 4.35, -12.95], ["Ni", -7.74, -0.96, -4.56], ["Ni", -5.98, -0.9, -2.82], ["Ni", -7.54, 4.22, -12.34], ["Ni", -10.08, 1.05, -7.26], ["Ni", -7.66, 2.48, -10.21], ["Ni", -5.14, 2.36, -9.56], ["Ni", -7.63, 0.6, -6.84], ["Ni", -10.09, 0.85, -1.7], ["Ni", -8.54, 2.6, -5.74], ["Ni", -5.06, 2.54, -3.82], ["Ni", -7.55, 0.78, -1.1], ["Ni", -10.23, 7.82, -7.74], ["Ni", -7.72, 2.63, 0.98], ["Ni", -5.16, 2.61, 1.82], ["Ni", -6.22, 7.81, -5.08], ["Ni", -10.0, 4.24, -7.34], ["Ni", -7.65, 6.04, -10.23], ["Ni", -5.19, 6.17, -9.54], ["Ni", -7.49, 4.41, -6.96], ["Ni", -9.36, 4.47, -2.63], ["Ni", -7.73, 6.09, -4.17], ["Ni", -5.16, 6.02, -3.72], ["Ni", -7.51, 4.32, -1.04], ["Ni", -10.15, 11.3, -7.41], ["Ni", -7.75, 6.03, 0.94], ["Ni", -15.32, -1.03, -4.06], ["Ni", -7.59, 11.29, -6.78], ["Ni", -10.19, 7.87, -1.53], ["Ni", -7.7, 9.7, -4.36], ["Ni", -15.25, 2.68, -9.39], ["Ni", -7.45, 7.99, -0.78], ["Ni", -10.16, 7.72, 3.96], ["Ni", -17.8, 2.73, -4.48], ["Ni", -15.22, 2.96, -3.97], ["Ni", -17.83, 0.77, -1.06], ["Ni", -10.18, 11.31, -1.56], ["Ni", -17.89, 5.94, -10.09], ["Ni", -15.32, 5.95, -9.44], ["Ni", -17.74, 4.36, -6.58], ["Ni", -5.05, 0.99, -1.63], ["Ni", -2.68, 2.47, -4.55], ["Ni", -10.21, -4.35, -9.45], ["Ni", -2.51, 0.77, -1.04], ["Ni", -5.02, 7.84, -7.31], ["Ni", -12.83, -4.35, -4.54], ["Ni", -11.05, 2.48, -14.1], ["Ni", -12.6, 0.95, -12.27], ["Ni", -4.46, 4.29, -8.16], ["Ni", -2.71, 5.89, -10.16], ["Ni", -0.09, 5.86, -9.47], ["Ni", -2.5, 4.3, -6.55], ["Ni", -5.02, 4.29, -1.77], ["Ni", -12.87, -0.92, -10.13], ["Ni", -11.06, -0.89, -8.46], ["Ni", -12.62, -2.63, -6.7], ["Ni", -15.18, 4.37, -13.04], ["Ni", -12.76, -0.88, -4.72], ["Ni", -10.21, -0.99, -3.88], ["Ni", -12.65, 4.41, -12.33], ["Ni", -15.09, 0.95, -7.22], ["Ni", -12.71, 2.73, -10.19], ["Ni", -10.15, 2.56, -9.54], ["Ni", -12.62, 0.91, -6.64], ["Ni", -10.15, 0.61, -12.83], ["Ni", -7.66, -4.51, -4.59], ["Ni", -15.36, 2.59, 1.76], ["Ni", -7.62, 0.86, -12.38], ["Ni", -10.11, -2.82, -7.25], ["Ni", -7.57, -0.91, -10.21], ["Ni", -15.28, 6.09, -3.9], ["Ni", -7.57, -2.67, -6.7]]}, "notes_on_the_results": {"doubts": ["In the relaxation up to 8 of a cell's atoms on sites moved by over 0.6 Å, so many of its defects may have changed their form, and the name says only how they began.", "A cell changed its shape by 3%, which a film's surroundings might not allow."]}, "run_times": ["relaxations with the learned potential PET-MAD, and not DFT, 5 runs (57 to 204 atoms): 35 to 147 s each on 4 vCPUs (AMD EPYC).", "PBEsol test for moments, in VASP, 4 runs (192 to 204 atoms): 892 to 1,327 s each on 32 vCPUs (AMD EPYC).", "PBEsol relaxation, in VASP, 6 runs (192 to 204 atoms): 450 to 6,408 s each on 32 vCPUs (AMD EPYC, Intel Xeon).", "r²SCAN single point with optical matrix elements, in VASP, 6 runs (192 to 204 atoms): 1,373 to 4,517 s each on 32 vCPUs (AMD EPYC, Intel Xeon).", "PBEsol single point with optical matrix elements, in VASP, 6 runs (192 to 204 atoms): 1,057 to 2,184 s each on 32 vCPUs (AMD EPYC, Intel Xeon).", "LDA single point with optical matrix elements, in VASP, 6 runs (192 to 204 atoms): 983 to 2,215 s each on 32 vCPUs (AMD EPYC)."]}